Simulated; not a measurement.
{"formula": "CaLa2PtO6", "space_group": "P2_1/c", "property": "Seebeck coefficient against doping and temperature", "of": {"carriers": "electrons"}, "method": {"name": "Boltzmann equation at a constant relaxation time, on HSE06's bands with spin–orbit coupling, as our own script fitted them to its levels and r²SCAN's", "program": "The DFT code and BoltzTraP2 26.3.1", "known_error": "In our only tests with gaps over 1 eV in r²SCAN, on three oxides and TiCoSb, whose gaps reach 2.2 eV, it fell short of all 14 measured coefficients, typically by a third. Our checks add no k-points between the lines that a note describes, so a value can occasionally be off by several times what they show, above all where many bands cross near an edge, as in a supercell."}, "notes": ["Each mass is that of one parabolic band with as many electrons and the same conductivity or Seebeck coefficient.", "The values without an axis are for grains of all orientations side by side. In so low a symmetry the axes are the conductivity's principal ones, which are found anew at each doping and temperature.", "While one sign of carrier conducts, the coefficient depends on how the relaxation time changes with energy, and not on its length. The second set of values has scattering in proportion to the density of states, which in doped crystals missed measurements by more, nearly always falling short, and sometimes had the wrong sign.", "Doping only moves the Fermi level in the static crystal's bands, which is crude at 10²¹ per cm³. Phonon drag and polarons are left out, and whether the crystal can be so doped or so heated isn't calculated.", "The remaining notes are on the crystal's structure and ground state.", "In our tests on compounds of Rh, Ir, Pd, Pt or Au with oxygen or a halogen, the gap in r²SCAN was typically 30 to 50% narrower than HSE06's, which may itself be too wide."], "caution": "Some of these results are doubtful; see the notes after them.", "values": {"net_doping_per_cm3": [1e+18, 1e+19, 1e+20, 1e+21], "seebeck_coefficient_microvolt_per_K": {"300 K": [-690, -492, -299, -128], "600 K": [-778, -580, -382, -190], "900 K": [-818, -620, -421, -225]}, "seebeck_coefficient_with_scattering_by_density_of_states_microvolt_per_K": {"300 K": [-610, -412, -221, -73], "600 K": [-715, -517, -320, -138], "900 K": [-769, -571, -373, -181]}, "seebeck_coefficient_by_axis_microvolt_per_K": {"best conducting": {"300 K": [-691, -493, -299, -127], "600 K": [-774, -576, -378, -186], "900 K": [-812, -614, -416, -219]}, "second": {"300 K": [-691, -493, -299, -130], "600 K": [-781, -583, -385, -194], "900 K": [-822, -624, -426, -230]}, "third": {"300 K": [-688, -490, -298, -130], "600 K": [-782, -583, -386, -195], "900 K": [-823, -624, -426, -230]}}, "conductivity_over_relaxation_time_1e18_per_ohm_m_s": {"300 K": [0.013, 0.13, 1.2, 11], "600 K": [0.0096, 0.096, 0.95, 8.7], "900 K": [0.0074, 0.074, 0.74, 6.9]}, "conductivity_over_relaxation_time_by_axis_1e18_per_ohm_m_s": {"best conducting": {"300 K": [0.018, 0.18, 1.8, 16], "600 K": [0.014, 0.14, 1.3, 12], "900 K": [0.01, 0.1, 1.0, 9.4]}, "second": {"300 K": [0.011, 0.11, 1.1, 9.9], "600 K": [0.0087, 0.087, 0.86, 8.0], "900 K": [0.0069, 0.069, 0.68, 6.4]}, "third": {"300 K": [0.0085, 0.085, 0.83, 7.4], "600 K": [0.0065, 0.065, 0.65, 6.0], "900 K": [0.0052, 0.052, 0.51, 4.8]}}, "fermi_level_above_the_conduction_band_bottom_eV": {"300 K": [-0.14, -0.08, -0.01, 0.07], "600 K": [-0.34, -0.22, -0.1, 0.03], "900 K": [-0.57, -0.4, -0.21, -0.03]}, "conductivity_mass_in_electron_masses": {"300 K": [2.2, 2.2, 2.3, 2.5], "600 K": [2.9, 2.9, 3.0, 3.2], "900 K": [3.8, 3.8, 3.8, 4.1]}, "seebeck_mass_in_electron_masses": {"300 K": [4.6, 4.6, 4.7, 4.9], "600 K": [4.5, 4.5, 4.5, 4.4], "900 K": [4.1, 4.1, 4.1, 4.0]}, "highest_power_factor_over_relaxation_time_1e10_W_per_m_K2_s": {"300 K": 19, "600 K": 32, "900 K": 35}, "doping_at_that_power_factor_per_cm3": {"300 K": 7e+20, "600 K": 1e+21, "900 K": 1e+21}, "seebeck_coefficient_at_that_power_factor_microvolt_per_K": {"300 K": -149, "600 K": -190, "900 K": -225}, "gap_of_these_bands_eV": 3.98}, "structure": {"cell": {"a": 5.689, "b": 5.939, "c": 9.909, "beta": 124.52}, "sites": [["Ca", "2a", 0, 0, 0], ["La", "4e", 0.266, 0.0572, 0.7491], ["Pt", "2d", 0.5, 0, 0.5], ["O", "4e", 0.1575, 0.0417, 0.2663], ["O", "4e", 0.2646, 0.6872, 0.0532], ["O", "4e", 0.3801, 0.2154, 0.0605]], "relaxed_in": "r²SCAN", "starting_structure": "a calculated one from the Alexandria database"}, "ground_state": {"method": "r²SCAN", "program": "dft", "energy_above_hull_meV_per_atom": 0, "magnetic_order": "none"}, "notes_on_the_results": {"notes": ["The bands are r²SCAN's, corrected by a fit to HSE06's own levels at 38 k-points. Near the edges the fit misses a point that is left out of it by about 2 meV, on average.", "The bands have a gap of 3.98 eV, against a gap of 2.65 eV in r²SCAN with spin–orbit coupling. HSE06 places f bands only roughly, so these results would be unreliable if the narrow f bands of La lay near a band edge, which this calculation doesn't tell.", "Within 0.3 eV of their bottom, the conduction bands have minima at the zone-boundary point k = (0.5, 0.5, −0.5) (one valley, shared by 2 bands), at Γ (one valley, 0.04 eV higher), at Γ (one valley, 0.14 eV higher), at the zone-boundary point k = (0, 0, 0.5) (one valley, 0.18 eV higher) and further off at other points. Here k is in the reciprocal axes of the conventional cell. Valleys with a barrier of under 15 meV between them count as one. Where two bands cross, the interpolation can make the crossing look like a valley.", "The sums count the calculated bands' states within 1.2 eV of the band edges, with BoltzTraP2's limit on the Fermi function's argument (fd._FD_XMAX) set to 60. For the second set, our script finds the mean squared velocity at each energy in bins of 0.005 meV, on up to eight randomly shifted k-meshes.", "BoltzTraP2 interpolated the bands from 622 k-points that symmetry leaves distinct, and misses further points near the edges by about 1 meV. The crystal's lattice planes lie up to 8.2 Å apart, so each k-point near a band edge was put on a line of 12 across the zone, at right angles to those planes. As a check, the sums were repeated with lines of half as many, and with a Fourier series that is smoother from one line to the next, each time with other random shifts. That changes the given tables of Seebeck coefficients and conductivities by 2% or less, with a coefficient's size taken as at least 86 μV/K and at most 500.", "The highest power factor is sought among the dopings of 10¹⁷ to 10²¹ per cm³ that give the coefficient the carriers' own sign, and leave the Fermi level within 0.5 eV of the gap. At 600 and 900 K it is still rising at one of those limits."]}, "run_times": {"this_property": ["r²SCAN+SOC single point with band energies, 7 runs (20 atoms, 36 k-points): from 17 s (bands at 21 k-points) to 69 s (bands at 61 k-points) on 16 vCPUs, summing to 5.0 min.", "Gaussian-process model of a hybrid's correction to the bands, 3 runs: 2 s each on 4 vCPUs (AMD EPYC), summing to 6 s.", "HSE06+SOC single point with band energies, 3 runs (20 atoms, 18 k-points, light settings): from 2.1 min (bands at 9 k-points) to 3.5 min (bands at 12 k-points) on 32 vCPUs (Intel Xeon), summing to 8.9 min.", "r²SCAN+SOC single point with band energies, 5 runs (20 atoms, 36 k-points, bands at 84 k-points): 70 s to 3.1 min each on 16 vCPUs (Intel Xeon), summing to 9.8 min.", "BoltzTraP2, band interpolation and Boltzmann transport, 3 runs (20 atoms, 10 bands): from 19 s (622 irreducible k-points) to 20 s (334 irreducible k-points) on 4 vCPUs (AMD EPYC), summing to 59 s.", "BoltzTraP2, band interpolation and search for valleys (20 atoms, 10 bands, 208 irreducible k-points): 4 s on 4 vCPUs (AMD EPYC).", "Together these used 8.8 vCPU-hours."]}}